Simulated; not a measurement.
{"formula": "Sn3(PO4)F3", "space_group": "R3", "property": "Pockels effect", "method": {"name": "r²SCAN perturbation theory for χ⁽²⁾, the Raman tensors, the Born charges and the vibrations at Γ, in a clamped cell at 0 K and at low optical frequency", "program": "The DFT code, with our own scripts for combining those by Veithen, Gonze and Ghosez's formula", "known_error": "In our tests on ten bulk crystals with gaps over 1.5 eV in r²SCAN, a main entry was typically 16% from the measured one and 0.6 to 1.3 times it, but three or four times off against films of AlN and GaN, and other entries were rougher."}, "notes": ["r is in Voigt's notation, with x along a and z along c. Symmetry gives the entries that aren't listed, and all change sign in the inverted crystal.", "Each largest value is over all polarisations of the light and directions of the field. The field's sense, which isn't given, is the one that makes r positive, and its parts' signs follow that.", "A field E changes the refractive index n by −n³rE/2.", "Where a cation has a lone pair, as Pb, Bi and Sn can, r²SCAN can greatly overstate the polar distortion, as it did in PbTiO₃ and Sn₂P₂S₆.", "The values leave out spin–orbit coupling.", "The remaining notes are on the crystal's structure and ground state.", "The gap in r²SCAN is typically 20 to 30% too narrow, by our tests."], "values": {"largest_r_pm_per_V": 6.48, "largest_n3r_pm_per_V": 40.2, "largest_n3r_over_the_permittivity_along_the_field_pm_per_V": 2.17, "of_the_largest_r": {"light_polarised": "at θ = 55° from z and φ = −40° from x", "field": "at θ = 89° from z and φ = −77° from x", "electrons_part_pm_per_V": 0.4, "ions_part_pm_per_V": 6.08, "clamped_permittivity_along_the_field": 18.5, "vibrations_that_give_most": [{"frequency_cm-1": 62, "part_pm_per_V": 4.76, "kinetic_energy": "74% on Sn and 15% on O"}, {"frequency_cm-1": 113, "part_pm_per_V": 1.59, "kinetic_energy": "50% on Sn, 27% on F and 19% on O"}]}, "of_the_largest_n3r_over_the_permittivity": {"light_polarised": "at θ = 52° from z and φ = −40° from x", "field": "at θ = 76° from z and φ = −77° from x", "refractive_index": 1.837, "r_pm_per_V": 6.33, "electrons_part_pm_per_V": 0.37, "ions_part_pm_per_V": 5.96, "clamped_permittivity_along_the_field": 18.1, "vibrations_that_give_most": [{"frequency_cm-1": 62, "part_pm_per_V": 4.62, "kinetic_energy": "74% on Sn and 15% on O"}, {"frequency_cm-1": 113, "part_pm_per_V": 1.53, "kinetic_energy": "50% on Sn, 27% on F and 19% on O"}]}, "r_pm_per_V": {"r51": -3.64, "r11": 3.09, "r33": -3.05, "r41": -2.66, "r13": 1.4, "r22": -1.28}, "electrons_parts_pm_per_V": {"r51": -0.1, "r11": 0.43, "r33": 0.19, "r41": 0.0, "r13": -0.1, "r22": -0.21}, "ions_parts_pm_per_V": {"r51": -3.53, "r11": 2.66, "r33": -3.24, "r41": -2.66, "r13": 1.5, "r22": -1.07}, "refractive_indices_for_light_polarised": {"across c": 1.838, "along c": 1.834}}, "structure": {"cell": {"a": 11.953, "c": 4.64}, "sites": [["Sn", "9b", 0.0962, 0.5488, 0], ["P", "3a", 0, 0, 0.8362], ["O", "3a", 0, 0, 0.5008], ["O", "9b", 0.0853, 0.9447, 0.9357], ["F", "9b", 0.1315, 0.3966, 0.055]], "relaxed_in": "r²SCAN", "starting_structure": "a measured one from the Crystallography Open Database"}, "ground_state": {"method": "r²SCAN", "program": "dft", "energy_above_hull_meV_per_atom": 0, "magnetic_order": "none"}, "notes_on_the_results": {"notes": ["The electrons' response keeps r²SCAN's own gap, which is about 4.3 eV on its k-mesh, though a mesh can miss the band edges. The cell is clamped, as above its acoustic resonances, so the part that a piezoelectric strain adds is left out.", "The product n³r is largest for about the same light and field as r."]}, "run_times": {"this_property": ["r²SCAN DFPT Raman tensors and χ⁽²⁾ with their ground state (11 atoms, 16 k-points, 108-point k-mesh for the density and further k-points of its own for the field's response): 50 s on 16 vCPUs (Intel Xeon).", "r²SCAN DFPT Γ-point phonons, permittivity and Born charges with their ground state (11 atoms, 54 k-points, further k-points of its own for the field's response): 21 s on 16 vCPUs (AMD EPYC).", "Together these used 19 vCPU-minutes."]}}